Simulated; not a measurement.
{"property": "hyperfine couplings of a paramagnetic defect, as ESR and ENDOR would see them", "host": "wurtzite GaN", "formula": "GaN", "defect": "Fe on a site of Ga next to an interstitial F", "symbol": "Fe_Ga–F_i", "charge": -1, "spin_S": "5/2", "method": "Every coupling is calculated by DFT, and not measured, in the plane-wave PAW program VASP 6.6.1 (a patched build), with the tensors as in Szász, Hornos, Marsman and Gali (Phys. Rev. B 88, 075202). Each is under its method's name: the screened hybrid HSE06; DD-PBE0, an unscreened hybrid with a share of 1/ε∞ = 0.184 of exact exchange (with ε∞ from r²SCAN in our DFT code); the meta-GGA r²SCAN; or the GGA PBEsol. With less exact exchange a trapped carrier tends to spread further. The cell has 156 sites, on r²SCAN's lattice from our DFT code, with the Γ point alone, a cutoff of 405 eV and the PAW files F, Fe_pv, Ga_d_GW and N. The starting structure and the spin came from an earlier search over sites, shapes and spins, in r²SCAN and HSE06 in our DFT code. HSE06 relaxed it at that spin, aiming at forces under 0.05 eV/Å. Each method was then made self-consistent at that one structure and spin, from HSE06's orbitals. To show the one k-point's error, which is probably smaller in the hybrids, PBEsol was also run on a 2×2×2 Monkhorst–Pack mesh. The contact term includes VASP's perturbative term for the core's polarisation at F, Fe and N, which VASP finds with a GGA's potential in every method. It leaves out the frozen core's polarisation at Ga. No zero-field splitting is given, since this method can't give one for spins on heavier atoms or on separate anions. The calculation is scalar-relativistic, with no spin–orbit coupling, and so has no g shift and no orbital term. It has no vibrations either. Nuclear spins, moments and abundances are from EasySpin's table, after Stone (IAEA INDC(NDS)-0658 and 0650).", "lab_check": "For transition-metal guests' own nuclei, the method missed its check against 28 measured couplings: HSE06's median error in a coupling's size was 39%, with 8 within 30%. DD-PBE0's was 39%, r²SCAN's 51% and PBEsol's 48%. Even the 16 d³ and d⁵ ions of V to Fe, which have little orbital moment, were all too small in size in HSE06, by 30 to 57%. The 5 d⁷ and d⁸ ions of Co, Ni and Cu, whose orbital term is left out, were all too large, by 15 to 216%. For nuclei other than transition-metal guests' own, the method passed its check against 73 measured couplings of 45 centres: HSE06's median error in a coupling's size was 7%, with 65 within 30%. DD-PBE0's was 7%, r²SCAN's 10% and PBEsol's 19%. HSE06's median error in 16 measured quadrupole couplings' sizes was 8%, and 58 of 71 centres had the point group of their source's model. Signs weren't checked, and many of the measured values were read from abstracts or from others' tables. Another 8 measured centres have no finished calculation.", "known_error": "In tests in HSE06 on a few centres, the largest coupling of the atom with the most spin changed by up to 7% in a cell twice as large (5 centres, in SiC, AlN, Si₃N₄ and HfO₂), by up to 3% with a higher cutoff and finer grids (9 centres), and by under 1% when relaxed further (10). In the first two of those tests, weaker couplings changed by up to 11% and 6%. All of those were at the Γ point. For five more centres in smaller cells of InGaZnO₄, In₂O₃ and ZnO, three of them at a mean-value point, the higher cutoff and finer grids changed none by over 4%. In narrower gaps the spin reaches further, and the errors are larger: for Se⁺ in Si, in PBEsol, 512 sites on a mesh changed the nearest Si's coupling by about 20%, and a weaker one by over a factor of two. Each PAW file was tested on a few small radicals or free ions, against all-electron X2C in PySCF in the same functional, with the coupling's operator by our own code. Each isotope below has VASP's error in a for the worst test with s-like spin, and for the worst with pure p or d spin, whose a comes from polarisation alone, where there was such a test. Those errors are percentages of the all-electron HSE06 value, and a positive one lies on the side away from zero. With p or d spin, much of r²SCAN's and PBEsol's difference from HSE06 in a is this error in the core's treatment, so b and the atoms' spins compare the functionals more fairly. The field gradients weren't tested in that way. Quadrupole couplings of B, Zn, Ga, Ge and In may be somewhat off. Searching 61 defects again, with three times the random moves, found a lower state at 7 of their 183 stable charges (4%).", "definitions": "Couplings are for H = S·A·I, with the state's whole spin S, and include the sign of the isotope's magnetic moment. The isotropic part a is the contact term. The axial part b is half of the dipolar principal value of largest size, so an axial tensor has a + 2b along its axis and a − b across it. At g = 2, 28.0 MHz splits a line by 1 mT. Vzz is the electric field gradient's principal value of largest size, and η is |Vxx − Vyy|/|Vzz|. In the methods other than HSE06, b and Vzz are from the principal values whose axes lie nearest to HSE06's. An atom's spin is the net spin, in electrons, of all the space that is nearer to it than to any other atom, so a vacancy's is shared among its neighbours. The parts by angular momentum are those within its PAW sphere, which misses much of a diffuse orbital and can take in some of a neighbour's. Places are in Å from the defect's middle. They and the axes are in the Cartesian frame of the primitive cell below. A small v is a vacancy.", "notes": ["Spin lies in the d shell of Fe. Except in high-spin d⁵ and octahedral d³, the missing orbital term can change its couplings by up to a factor of three, or even their sign."], "structure_in_HSE06": {"in_words": "One Fe lies on a 4-fold site of Ga, with 1 F at 1.95 Å and 4 N at 1.98 to 2.06 Å. One F lies between the sites, with 1 Fe at 1.95 Å, 4 Ga at 1.99 to 2.57 Å and 6 N at 2.31 to 2.44 Å. Those two atoms are 1.95 Å apart.", "atoms_as_element_x_y_z_spin": ["Fe 0.00 0.90 -0.38 4.16", "F 0.00 -0.90 0.38 0.07", "N 0.00 2.77 -1.02 0.13", "Ga -1.58 -1.84 -0.38 0.01", "Ga 1.58 -1.84 -0.38 0.01", "N -1.69 0.01 -1.10 0.16", "N 1.69 0.01 -1.10 0.16", "N 0.00 1.02 1.67 0.16", "N 1.68 -1.90 1.64 0.00", "N -1.68 -1.90 1.64 0.00", "N 0.00 -2.84 -1.08 0.00", "Ga 1.58 -0.02 2.21 0.01", "Ga -1.58 -0.02 2.21 0.01", "Ga 0.00 -2.75 2.20 0.00"]}, "spin_on_all_atoms_by_element": {"HSE06": {"F": 0.07, "Fe": 4.16, "Ga": 0.08, "N": 0.69}, "DD-PBE0": {"F": 0.07, "Fe": 4.1, "Ga": 0.1, "N": 0.74}, "r²SCAN": {"F": 0.07, "Fe": 4.03, "Ga": 0.1, "N": 0.8}, "PBEsol": {"F": 0.08, "Fe": 3.87, "Ga": 0.15, "N": 0.9}, "PBEsol on the mesh": {"F": 0.08, "Fe": 3.87, "Ga": 0.15, "N": 0.89}}, "isotopes": {"¹⁹F": {"I": "1/2", "γ/2π_MHz/T": 40.078, "natural_abundance_percent": 100.0, "tests_on_radicals": {"with s-like spin": {"all_electron_a_in_HSE06_MHz": 999, "VASP's_error_percent": {"HSE06": -1, "r²SCAN": 7, "PBEsol": 0}}, "with pure p spin": {"all_electron_a_in_HSE06_MHz": 153, "VASP's_error_percent": {"HSE06": 32, "r²SCAN": 205, "PBEsol": 59}}, "VASP's_error_in_b_in_HSE06_percent": 1}}, "⁵⁷Fe": {"I": "1/2", "γ/2π_MHz/T": 1.379, "natural_abundance_percent": 2.119, "tests_on_radicals": {"with pure d spin": {"all_electron_a_in_HSE06_MHz": -40.0, "VASP's_error_percent": {"HSE06": -3, "r²SCAN": 23, "PBEsol": 2}}}}, "¹⁴N": {"I": "1", "γ/2π_MHz/T": 3.078, "Q_barn": 0.02044, "natural_abundance_percent": 99.632, "tests_on_radicals": {"with s-like spin": {"all_electron_a_in_HSE06_MHz": 127, "VASP's_error_percent": {"HSE06": 2, "r²SCAN": 13, "PBEsol": 5}}, "with pure p spin": {"all_electron_a_in_HSE06_MHz": 26.2, "VASP's_error_percent": {"HSE06": 6, "r²SCAN": 67, "PBEsol": 22}}, "VASP's_error_in_b_in_HSE06_percent": 3}}, "⁶⁹Ga": {"I": "3/2", "γ/2π_MHz/T": 10.248, "Q_barn": 0.171, "natural_abundance_percent": 60.108, "tests_on_radicals": {"with s-like spin": {"all_electron_a_in_HSE06_MHz": 1783, "VASP's_error_percent": {"HSE06": -1, "r²SCAN": -3, "PBEsol": 0}}, "with pure p spin": {"all_electron_a_in_HSE06_MHz": -310, "VASP's_error_percent": {"HSE06": 22, "r²SCAN": 31, "PBEsol": 5}}, "VASP's_error_in_b_in_HSE06_percent": -2}}}, "about_the_shells": "No symmetry was imposed on the runs. The approximate point group has those of the crystal's operations that keep the nearby atoms within 0.07 Å (0.2 Å in a flexible network, if its bonds match), and the main spins and their couplings within 15%, in HSE06 or on a mesh if one was run. Spins and tensors are averaged over it, since the supercell and its k-point often have less symmetry than the defect. Where they split like nuclei by more than that, the group found is too low. A shell is the nuclei of one element that lie about as far from the defect's middle and whose principal values match within about 5% of the largest, by symmetry or by chance. Its values are their mean, and its place, neighbours and axis are those of one of them. Only the defect's own atoms, those with the most spin and the most strongly coupled are given, and none that lies nearly as close to the defect's image in the next cell. The values are for one frozen structure, whose spin can be gathered on fewer atoms than ESR finds. A real centre that hops or tunnels between like distortions shows their average, and one on another of the host's sites may differ.", "approximate_point_group": "Cs", "shells": [{"nucleus": "¹⁹F", "count": 1, "role": "the defect's own", "place_Å": "0.00 -0.90 0.38", "from_the_nearest_atom_with_the_most_spin_Å": 1.95, "neighbours": "1 Fe at 1.95 Å and 2 Ga at 1.99 Å", "spin_on_each_atom": {"HSE06": 0.069, "DD-PBE0": 0.072, "r²SCAN": 0.073, "PBEsol": 0.082, "PBEsol on the mesh": 0.083}, "spin_in_its_sphere_in_HSE06": {"s": 0.004, "p": 0.055}, "isotropic_a_MHz": {"HSE06": 71.8, "DD-PBE0": 70.9, "r²SCAN": 74.4, "PBEsol": 66.7, "PBEsol on the mesh": 68.0}, "core's_part_of_a_in_HSE06_MHz": -17.1, "axial_b_MHz": {"HSE06": 27.9, "DD-PBE0": 28.1, "r²SCAN": 28.2, "PBEsol": 27.8, "PBEsol on the mesh": 28.2}, "principal_values_in_HSE06_MHz": [128, 44.1, 43.7], "axis_of_b_in_HSE06": "0.00 0.92 -0.40"}, {"nucleus": "⁵⁷Fe", "count": 1, "role": "the defect's own and the one with the most spin in HSE06", "place_Å": "0.00 0.90 -0.38", "neighbours": "1 F at 1.95 Å and 4 N at 1.98 to 2.06 Å", "spin_on_each_atom": {"HSE06": 4.163, "DD-PBE0": 4.098, "r²SCAN": 4.026, "PBEsol": 3.868, "PBEsol on the mesh": 3.871}, "spin_in_its_sphere_in_HSE06": {"s": 0.015, "p": 0.061, "d": 4.008}, "isotropic_a_MHz": {"HSE06": -17.3, "DD-PBE0": -16.3, "r²SCAN": -12.7, "PBEsol": -12.6, "PBEsol on the mesh": -12.6}, "core's_part_of_a_in_HSE06_MHz": -28.0, "axial_b_MHz": {"HSE06": 0.08, "DD-PBE0": 0.11, "r²SCAN": 0.15, "PBEsol": 0.16, "PBEsol on the mesh": 0.16}, "principal_values_in_HSE06_MHz": [-17.3, -17.3, -17.1], "axis_of_b_in_HSE06": "0.00 0.83 -0.56"}, {"nucleus": "¹⁴N", "count": 1, "place_Å": "0.00 1.02 1.67", "from_the_nearest_atom_with_the_most_spin_Å": 2.06, "neighbours": "3 Ga at 1.88 to 1.96 Å and 1 Fe at 2.06 Å", "spin_on_each_atom": {"HSE06": 0.156, "DD-PBE0": 0.166, "r²SCAN": 0.179, "PBEsol": 0.192, "PBEsol on the mesh": 0.191}, "spin_in_its_sphere_in_HSE06": {"s": 0.012, "p": 0.099}, "isotropic_a_MHz": {"HSE06": 6.22, "DD-PBE0": 6.25, "r²SCAN": 7.69, "PBEsol": 6.47, "PBEsol on the mesh": 6.33}, "core's_part_of_a_in_HSE06_MHz": -1.45, "axial_b_MHz": {"HSE06": 1.33, "DD-PBE0": 1.37, "r²SCAN": 1.43, "PBEsol": 1.37, "PBEsol on the mesh": 1.37}, "principal_values_in_HSE06_MHz": [8.88, 5.21, 4.56], "axis_of_b_in_HSE06": "0.00 0.06 1.00", "quadrupole_coupling_eQVzz/h_MHz": {"HSE06": -1.01, "DD-PBE0": -0.97, "r²SCAN": -0.96, "PBEsol": -0.86, "PBEsol on the mesh": -0.87}, "η_in_HSE06": 0.5}, {"nucleus": "⁶⁹Ga", "count": 3, "place_Å": "1.59 3.67 -0.38", "from_the_nearest_atom_with_the_most_spin_Å": 3.2, "neighbours": "4 N at 1.94 to 1.96 Å", "spin_on_each_atom": {"HSE06": 0.008, "DD-PBE0": 0.009, "r²SCAN": 0.01, "PBEsol": 0.013, "PBEsol on the mesh": 0.013}, "spin_in_its_sphere_in_HSE06": {"s": 0.002, "p": 0.004, "d": 0.003}, "isotropic_a_MHz": {"HSE06": 6.77, "DD-PBE0": 7.42, "r²SCAN": 7.85, "PBEsol": 9.9, "PBEsol on the mesh": 11.1}, "axial_b_MHz": {"HSE06": 0.9, "DD-PBE0": 0.95, "r²SCAN": 0.95, "PBEsol": 1.13, "PBEsol on the mesh": 1.11}, "principal_values_in_HSE06_MHz": [8.57, 6.23, 5.5], "axis_of_b_in_HSE06": "0.77 0.57 0.28", "quadrupole_coupling_eQVzz/h_MHz": {"HSE06": -2.85, "DD-PBE0": -2.85, "r²SCAN": -2.86, "PBEsol": -2.81, "PBEsol on the mesh": -2.82}, "η_in_HSE06": 0.7}, {"nucleus": "¹⁴N", "count": 2, "place_Å": "1.69 0.01 -1.10", "from_the_nearest_atom_with_the_most_spin_Å": 2.04, "neighbours": "3 Ga at 1.90 to 1.99 Å and 1 Fe at 2.04 Å", "spin_on_each_atom": {"HSE06": 0.156, "DD-PBE0": 0.166, "r²SCAN": 0.178, "PBEsol": 0.191, "PBEsol on the mesh": 0.19}, "spin_in_its_sphere_in_HSE06": {"s": 0.011, "p": 0.098}, "isotropic_a_MHz": {"HSE06": 5.72, "DD-PBE0": 5.72, "r²SCAN": 7.12, "PBEsol": 5.81, "PBEsol on the mesh": 5.67}, "core's_part_of_a_in_HSE06_MHz": -1.45, "axial_b_MHz": {"HSE06": 1.35, "DD-PBE0": 1.39, "r²SCAN": 1.44, "PBEsol": 1.38, "PBEsol on the mesh": 1.39}, "principal_values_in_HSE06_MHz": [8.41, 4.6, 4.14], "axis_of_b_in_HSE06": "0.84 -0.40 -0.37", "quadrupole_coupling_eQVzz/h_MHz": {"HSE06": -1.0, "DD-PBE0": -0.96, "r²SCAN": -0.95, "PBEsol": -0.84, "PBEsol on the mesh": -0.85}, "η_in_HSE06": 0.73}, {"nucleus": "¹⁴N", "count": 1, "place_Å": "0.00 2.77 -1.02", "from_the_nearest_atom_with_the_most_spin_Å": 1.98, "neighbours": "3 Ga at 1.94 to 1.95 Å and 1 Fe at 1.98 Å", "spin_on_each_atom": {"HSE06": 0.126, "DD-PBE0": 0.133, "r²SCAN": 0.142, "PBEsol": 0.153, "PBEsol on the mesh": 0.15}, "spin_in_its_sphere_in_HSE06": {"s": 0.008, "p": 0.074}, "isotropic_a_MHz": {"HSE06": 4.4, "DD-PBE0": 4.27, "r²SCAN": 5.36, "PBEsol": 3.51, "PBEsol on the mesh": 3.9}, "core's_part_of_a_in_HSE06_MHz": -1.13, "axial_b_MHz": {"HSE06": 0.7, "DD-PBE0": 0.69, "r²SCAN": 0.7, "PBEsol": 0.6, "PBEsol on the mesh": 0.58}, "principal_values_in_HSE06_MHz": [5.8, 3.75, 3.64], "axis_of_b_in_HSE06": "0.00 0.94 -0.35", "quadrupole_coupling_eQVzz/h_MHz": {"HSE06": -1.12, "DD-PBE0": -1.12, "r²SCAN": -1.12, "PBEsol": -1.13, "PBEsol on the mesh": -1.11}, "η_in_HSE06": 0.04}, {"nucleus": "⁶⁹Ga", "count": 2, "place_Å": "3.20 0.92 -0.39", "from_the_nearest_atom_with_the_most_spin_Å": 3.2, "neighbours": "4 N at 1.90 to 1.96 Å", "spin_on_each_atom": {"HSE06": 0.007, "DD-PBE0": 0.008, "r²SCAN": 0.008, "PBEsol": 0.012, "PBEsol on the mesh": 0.012}, "spin_in_its_sphere_in_HSE06": {"s": 0.001, "p": 0.003, "d": 0.004}, "isotropic_a_MHz": {"HSE06": 4.21, "DD-PBE0": 4.83, "r²SCAN": 4.92, "PBEsol": 7.69, "PBEsol on the mesh": 8.11}, "axial_b_MHz": {"HSE06": 0.76, "DD-PBE0": 0.81, "r²SCAN": 0.81, "PBEsol": 0.98, "PBEsol on the mesh": 0.96}, "principal_values_in_HSE06_MHz": [5.73, 3.91, 2.98], "axis_of_b_in_HSE06": "0.88 0.39 0.26", "quadrupole_coupling_eQVzz/h_MHz": {"HSE06": -10.0, "DD-PBE0": -9.82, "r²SCAN": -9.53, "PBEsol": -9.07, "PBEsol on the mesh": -9.17}, "η_in_HSE06": 0.53}, {"nucleus": "⁶⁹Ga", "count": 2, "place_Å": "1.61 -0.01 -3.00", "from_the_nearest_atom_with_the_most_spin_Å": 3.2, "neighbours": "4 N at 1.91 to 1.95 Å", "spin_on_each_atom": {"HSE06": 0.007, "DD-PBE0": 0.007, "r²SCAN": 0.008, "PBEsol": 0.011, "PBEsol on the mesh": 0.011}, "spin_in_its_sphere_in_HSE06": {"s": 0.001, "p": 0.003, "d": 0.003}, "isotropic_a_MHz": {"HSE06": 3.81, "DD-PBE0": 4.36, "r²SCAN": 4.43, "PBEsol": 7.03, "PBEsol on the mesh": 6.99}, "axial_b_MHz": {"HSE06": 0.77, "DD-PBE0": 0.81, "r²SCAN": 0.81, "PBEsol": 0.97, "PBEsol on the mesh": 0.97}, "principal_values_in_HSE06_MHz": [5.34, 3.51, 2.59], "axis_of_b_in_HSE06": "-0.10 0.03 0.99", "quadrupole_coupling_eQVzz/h_MHz": {"HSE06": -7.82, "DD-PBE0": -7.69, "r²SCAN": -7.41, "PBEsol": -7.26, "PBEsol on the mesh": -7.19}, "η_in_HSE06": 0.22}], "agreement_between_methods": {"about": "Each is against HSE06. The overlap is 1 − Σ|s − s′|/Σ(|s| + |s′|) over all atoms, and is 1 where their spins are the same. The counts and the mean are over the shells above that have a principal value of 5 MHz or more in HSE06, and the mean is of the changes' sizes, in the principal value whose axis lies nearest to that of HSE06's largest.", "DD-PBE0": {"overlap_of_the_atoms'_spins": 0.99, "shells_with_the_same_sign_of_a": "8 of 8", "same_strongest_shell": true, "mean_change_in_the_largest_principal_value_percent": 5}, "r²SCAN": {"overlap_of_the_atoms'_spins": 0.97, "shells_with_the_same_sign_of_a": "8 of 8", "same_strongest_shell": true, "mean_change_in_the_largest_principal_value_percent": 16}, "PBEsol": {"overlap_of_the_atoms'_spins": 0.94, "shells_with_the_same_sign_of_a": "8 of 8", "same_strongest_shell": true, "mean_change_in_the_largest_principal_value_percent": 29}}, "host_crystal": {"space_group": "P6_3mc", "primitive_cell_Å": ["3.1839 0.0000 0.0000", "-1.5920 2.7574 0.0000", "0.0000 0.0000 5.1846"], "supercell_matrix": [[3, -1, 1], [-2, -3, 2], [1, -2, -2]], "nearest_image_Å": 12.6}, "run_times": ["a rough start in PBEsol or PBEsol+U, an HSE06 relaxation, and the couplings in HSE06 and then in the three other methods, and in PBEsol on a mesh, in VASP (157 atoms): 8,354 s on 32 vCPUs (AMD EPYC)."]}